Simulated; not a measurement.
{"formula": "BaB2Se4", "space_group": "Cccm", "property": "point defect", "of": {"defect": "B vacancy"}, "method": {"name": "r²SCAN+rVV10 supercell at one k-point, searched from several starting structures in PBEsol, corrected for its size, and set against HSE06's band edges", "program": "VASP 6.6.1, with our DFT code for the band edges and the permittivity, and pydefect 0.10.1 for the correction"}, "notes": ["Charges from +3 to −3 were calculated, in a supercell of 56 atoms whose images lie 11.1 Å apart. There, at one mean-value k-point, away from Γ, VASP relaxed 37 defect structures with PBEsol, and then, with r²SCAN+rVV10, the best at each charge that the defect held. A relaxation stops, often at its first step in the second functional, once it is predicted to gain under 4 meV more in the first or 8 meV in the second, and that gain is counted. One that runs out of steps may have up to 50 meV left. The size correction (after Kumagai and Oba) uses a static permittivity of 7.5 to 9.9 by axis.", "The remaining notes are on the crystal's structure and ground state.", "The crystal lies 16 meV per atom above another structure of this formula, one built by analogy with a form of BaB₂S₄, in space group Cc.", "The gap in r²SCAN+rVV10 is typically 20 to 30% too narrow, by our tests."], "caution": "Some of these results are doubtful; see the notes after them.", "values": {"host_band_gap_eV": 2.54, "stable_charges": [2, 1, 0, -1, -2, -3], "transition_levels": [{"charges": "+2/+1", "above_valence_band_eV": 0.17, "below_conduction_band_eV": 2.37}, {"charges": "+1/0", "above_valence_band_eV": 0.79, "below_conduction_band_eV": 1.75}, {"charges": "0/-1", "above_valence_band_eV": 1.07, "below_conduction_band_eV": 1.47}, {"charges": "-1/-2", "above_valence_band_eV": 1.67, "below_conduction_band_eV": 0.87}, {"charges": "-2/-3", "above_valence_band_eV": 2.07, "below_conduction_band_eV": 0.47}], "formation_energy_with_fermi_level_at_valence_band_top_eV": {"+2": 0.8, "+1": 0.97, "0": 1.76, "-1": 2.83, "-2": 4.5, "-3": 6.57}, "formation_energy_with_fermi_level_in_mid_gap_eV": 1.56, "growth_for_these_energies": {"favours_the_defect": "most", "chemical_potentials_from_elements_at_0_K_eV": {"B": -0.35}, "in_equilibrium_with": ["the phases into which the crystal would decompose, in its place", "solid BSe from our own calculations", "solid Ba₂B₄Se₁₃ from the Materials Project", "solid Ba₇B₄Se₁₃ from the Materials Project"]}, "unpaired_electrons": {"+2": 1, "+1": 0, "0": 1, "-1": 0, "-2": 1, "-3": 0}, "capture_of_a_carrier": {"charge_before": 0, "captures": "electron", "zero_phonon_line_eV": 1.47, "relaxation_energy_eV": 0.8, "mean_phonon_energy_meV": 22, "huang_rhys_factor": 36.0, "classical_barrier_to_nonradiative_capture_eV": 0.14, "emission_peak_if_radiative_eV": 0.67, "emission_width_at_300_K_eV": 0.49}}, "structure": {"cell": {"a": 5.542, "b": 11.079, "c": 11.089}, "sites": [["Ba", "4a", 0, 0, 0.25], ["B", "8l", 0.0002, 0.2517, 0], ["Se", "8k", 0.25, 0.25, 0.1393], ["Se", "8l", 0.2495, 0.8894, 0]], "relaxed_in": "r²SCAN+rVV10", "starting_structure": "a calculated one, made by putting other elements into a structure from the Materials Project or the Crystallography Open Database and relaxing it with the learned potential PET-OMat"}, "ground_state": {"method": "r²SCAN+rVV10", "program": "our DFT code", "energy_above_hull_meV_per_atom": 16, "magnetic_order": "none"}, "notes_on_the_results": {"notes": ["Aligned by the mean electrostatic potential, HSE06's valence-band top lies 0.30 eV below r²SCAN+rVV10's, and its conduction-band bottom 0.36 eV above r²SCAN+rVV10's, whose gap is 1.87 eV with the supercell's settings. Unless it is said below, a deep level stays put while those edges move, so its depth changes by that edge's shift.", "At a charge of −3, its 4 nearest Se (at first 2.07 Å away) move by 0.1 to 0.5 Å outwards. At a charge of −2, with one unpaired electron and 76% of the atoms' spin on two Se, its 4 nearest Se (at first 2.07 Å away) move by up to 0.6 Å outwards and 0.1 Å inwards. At a charge of −1, its 4 nearest Se (at first 2.07 Å away) move by up to 0.7 Å outwards and 0.5 Å inwards, and two Se have formed a bond of 2.48 Å. At a charge of 0, with one unpaired electron and 73% of the atoms' spin on two Se, its 4 nearest Se (at first 2.07 Å away) move by up to 0.6 Å outwards and 0.2 Å inwards, and two Se have formed a bond of 2.43 Å. At a charge of +1, its 4 nearest Se (at first 2.07 Å away) move by up to 0.7 Å outwards and 0.5 Å inwards, and 4 atoms have between them formed 2 Se–Se bonds of 2.40 to 2.50 Å.", "These energies put the crystal 13 meV per atom above its competing phases of other formulas, which is within the functional's error, so it is taken as level with them, which narrows the chemical potentials' range or fixes them.", "At a charge of 0 the defect can capture an electron from the conduction-band bottom, which frees 1.47 eV. The atoms then move, by 10.6 amu^½ Å in mass-weighted distance, and give 0.80 eV to phonons, so the emission peaks at 0.67 eV. Of that relaxation, 0.21 eV is the correction for the cell's size, mostly for the ions' polarisation beyond it. The motion and its forces are only those within the cell. By the forces that set off that motion, the phonons' mean energy is 22 meV, and so the Huang–Rhys factor is 36. That makes the band 0.31 eV wide at half its height in the cold, and 0.49 eV at 300 K. The two states' parabolas cross 0.14 eV up, which is the classical barrier to capture without light. Any error in HSE06's gap passes into these energies. Stiff modes rule the phonons' mean energy, so the Huang–Rhys factor is a lower bound. In our tests in GaN, this method's emission peaks were 0.15 to 0.9 eV too low.", "At a charge of −1 or above, the vacancy's holes can bond the anions around it in many ways. So further starting structures brought those anions together, or moved one towards the empty site. The most promising new structures, if any, were also relaxed in r²SCAN+rVV10, and count where it finds them clearly lower. A still lower one isn't ruled out. That near the valence-band top, and at so high a charge, (+2/+1) may not lie in the gap at all, given the error of the correction for the cell's size.", "With the Fermi level at the valence-band top, the formation energy is 1.83 eV at a charge of +3. By these runs that charge is never stable, and in a larger cell the defect may not keep it.", "With the Fermi level less than 0.35 eV below the conduction-band bottom its energy is below zero, so it would form until it had pushed the Fermi level back.", "The size correction reaches 2.0 eV, so the energy at a charge of −3 is less sure. The level (+2/+1) lies inside r²SCAN's own valence band, and would leave the gap if it moved with that edge to HSE06's. Its structure at a charge of +2 isn't described here, and may differ by bonds that are broken or made. HSE06 often makes so wide a gap too narrow, by a few tenths of an eV or, in the widest, by over 2 eV, so levels may lie further from one edge or both than is given, and one just inside the true gap may be missed. The edges' error also passes into the formation energies of charged states, and of those with a shallow or localised carrier."], "on_the_method": {"known_error": "This sort of defect wasn't checked systematically, but donors' levels deeper than 0.1 eV were 0.4 eV from measured ones on average, and anion vacancies' 0.6 eV; formation energies were 0.5 eV off for Schottky and Frenkel pairs, nearly all in halides, and a like calculation of neutral oxygen vacancies was 0.8 eV off."}}, "run_times": {"this_property": ["Our DFT code, r²SCAN single point, 2 runs (14 atoms): 9 s (24 k-points) and 20 s (144 k-points) on 4 vCPUs (AMD EPYC).", "Our DFT code, r²SCAN single point with band energies (14 atoms, 24 k-points, bands at 56 k-points): 12 s on 16 vCPUs (AMD EPYC).", "Our DFT code, r²SCAN single point with band energies, 2 runs (14 atoms): 12 s (81 k-points, bands at 4 k-points) and 13 s (24 k-points, bands at 8 k-points) on 4 vCPUs.", "Our DFT code, HSE06 single point with band energies (14 atoms, 24 k-points, bands at 1 k-point): 96 s on 16 vCPUs (Intel Xeon).", "Our DFT code, r²SCAN DFPT Γ-point phonons, permittivity and Born charges with their ground state (14 atoms, 48 k-points, further k-points of its own for the field's response): 2.6 min on 16 vCPUs (Intel Xeon).", "pydefect, finite-size charge corrections, 43 runs: 2 to 4 s each on 4 vCPUs, summing to 95 s.", "Its runs, timed or not, include those on the perfect crystal, and any on an element, but not those behind its hull of competing phases."]}}